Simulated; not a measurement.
{"step": "cyclo[C(CH2CH3)CH(O)CHCHCHCH]* → cyclo[C(CH2CH2)CH(O)CHCHCHCH]* + H*", "face": "Ru(10-11)", "about": "Part of a network of reactions for the thermal atomic layer deposition of Ru on itself. The slab was cut from the crystal at rev-vdW-DF2's lattice (a = 2.711, c = 4.276 Å), and is 6.5 Å thick, with its lowest 50% of atoms held. In rev-vdW-DF2 its surface energy is 10% above that of the lowest face that was tried, (0001). In rev-vdW-DF2's tests of this slab with Cl, CO and an adatom, a finer k-mesh than the energies' moved an energy of adsorption by up to 0.02 eV (1.0%), a wider cell (where the site was the same) by 0.008 eV (0.4%), and more held layers by 0.09 eV (4.8%), where the percentages are of those energies' mean size.", "method": "Plane-wave PAW DFT in our DFT code. rev-vdW-DF2 made the structures and vibrations, from starts that learned potentials proposed, and r²SCAN+rVV10, optB88-vdW and RPBE are single points on those structures. optB88-vdW is close kin to rev-vdW-DF2, so their agreement shows little, and RPBE has no dispersion, so it binds large fragments too weakly. A star marks what is adsorbed. Each fragment is alone in its cell on a clean face, where a film that grows is crowded and rough. Energies are electronic, with no zero-point energy unless they say so. The slab is Ru56, with its lowest 28 atoms held, in a cell of 0.93 nm² by 25 Å, with a dipole correction. Its k-mesh is 2×2 shifted for structures and 3×3 for energies, which are extrapolated from a Gaussian smearing of 0.2 eV. Each energy had a search for lower electronic states. rev-vdW-DF2's also tested for a magnet, and the other methods have spin only where it found one. Wavenumbers are with the slab held still, so by the reduced mass the stretch of a bond to one of its atoms is too low, by up to about half where that atom is much the lighter. Reactants and products are each at their lowest found, and apart, from runs that aren't among those timed here. Atoms count as bonded within 1.22 times the sum of their covalent radii plus 0.1 Å, and hollows of different stacking aren't told apart.", "search": "The learned potential PET-MAD began 18 scans and 40 guesses with the bonds half made, and refined the lowest, which it also tried at 24 other places. Another learned potential climbed from 32 copies of the lowest tops. DFT tried 3 of the lowest paths, and a lower one may exist. Moves between sites and conformers are taken to be faster than the step. One calculator jumped between all these structures, which is the likely cause of any warning on its trajectory's energy.", "known_errors": ["Against 15 barriers of small molecules on Ru, Rh, Ir and NiAl, derived from measurements (three are those of functionals that match molecular beams, one of them RPBE), the mean absolute error was 0.41 eV (46% of the mean size) in rev-vdW-DF2, 0.50 (55%) in r²SCAN+rVV10, 0.35 (39%) in optB88-vdW and 0.16 (18%) in RPBE. On average rev-vdW-DF2 put the 7 from the gas 0.56 eV (77%) too low, the 5 splittings on the surface 0.29 eV (31%) too low and the 3 recombinations 0.28 eV (22%) too high. In rev-vdW-DF2, 29 differences between them of over 0.2 eV (0.87 on average) were 58% off, and 86% had the right sign. So rev-vdW-DF2 missed our pass mark (0.2 eV and 25%, with differences under 50% off and 85% right in sign). RPBE met it. Trends between faces are barely tested. No measured case had a halogen, a precursor or a large ligand, or was on Mo or a silicide.", "A random 162 steps were searched again on PET-MAD alone, about three times as hard and from another seed. In rev-vdW-DF2 its top was over 0.1 eV lower (about 14% of a typical barrier) in 24, and that much higher in 11. Only 10 of the lower ones were converged saddles that lead to the products, and those were at most 0.5 eV lower.", "As a test of the program alone, VASP made r²SCAN+rVV10 single points on the same structures for 1099 steps of smaller fragments without spin. Its barriers differed from our DFT code's by a mean 0.004 eV (0.6% of their mean size), and by at most 0.03."], "outcome": "The top is a saddle that was converged on DFT's forces, with a negative curvature along its mode. DFT relaxations from its two sides gave the structures before and after it. Those could stop at 0.05 eV/Å, so either may be a shelf and no true minimum.", "top_above_the_reactants_eV": {"rev-vdW-DF2": 0.57, "r²SCAN+rVV10": 0.6, "optB88-vdW": 0.65, "RPBE": 0.81, "range": "0.24 eV, 37% of their mean size (0.08 eV without RPBE)"}, "reaction_energy_eV": {"rev-vdW-DF2": -0.36, "r²SCAN+rVV10": -0.49, "optB88-vdW": -0.22, "RPBE": 0.04, "range": "0.53 eV, 191% of their mean size (0.27 eV without RPBE)", "signs": "differ, but only by RPBE's"}, "rates": {"about": "By transition-state theory, at kT/h over the highest in free energy of the top and the two sides, with no tunnelling, diffusion or count of equivalent paths. Where two fragments meet, a constant is per site, and is to be multiplied by both coverages. The adsorbate's atoms vibrate harmonically on a rigid slab, with imaginary modes and those under 50 cm⁻¹ raised to that, which understates the entropy of what is loosely bound.", "°C": [200, 300, 400], "forward": {"rev-vdW-DF2_zero_point_change_to_the_top_eV": -0.16, "rev-vdW-DF2_prefactor_over_the_top_at_300_°C_per_s": "7.0e+11", "log10_rate_constant_per_s": {"rev-vdW-DF2": [7.5, 8.3, 8.8], "r²SCAN+rVV10": [7.2, 8.0, 8.6], "optB88-vdW": [6.6, 7.6, 8.2], "RPBE": [5.0, 6.2, 7.0], "range": [2.5, 2.1, 1.8], "range_without_RPBE": [0.9, 0.7, 0.6]}}, "backward": {"rev-vdW-DF2_zero_point_change_to_the_top_eV": 0.01, "rev-vdW-DF2_prefactor_over_the_top_at_300_°C_per_s": "1.4e+13", "log10_rate_constant_per_s": {"rev-vdW-DF2": [3.0, 4.8, 6.1], "r²SCAN+rVV10": [1.4, 3.5, 5.0], "optB88-vdW": [3.7, 5.4, 6.6], "RPBE": [4.8, 6.3, 7.4], "range": [3.4, 2.8, 2.4], "range_without_RPBE": [2.3, 1.9, 1.6]}}}, "in_rev-vdW-DF2": {"apart": {"cyclo[C(CH2CH3)CH(O)CHCHCHCH]*": "C to 1 Ru (×5); O to 2 Ru", "cyclo[C(CH2CH2)CH(O)CHCHCHCH]*": "C to 2 Ru (×2); H to 1 Ru; C to 1 Ru (×4); O to 2 Ru", "H*": "H to 3 Ru"}, "along_the_path": {"before": {"eV_against_the_top_on_the_structures_mesh": -0.49, "parting_C1–H3_Å": 1.13, "bonded": "H to 1 Ru; C to 1 Ru (×5); O to 2 Ru"}, "top": {"eV_against_the_top_on_the_structures_mesh": 0.0, "parting_C1–H3_Å": 1.55, "bonded": "C to 1 Ru (×6); H to 1 Ru; O to 1 Ru"}, "after": {"eV_against_the_top_on_the_structures_mesh": -0.56, "parting_C1–H3_Å": 2.46, "bonded": "C to 1 Ru (×6); H to 2 Ru; O to 2 Ru"}}, "at_the_top": {"bonds_to_the_slab_Å": {"C1–Ru(s)": [2.26], "H3–Ru(s)": [1.68], "C8–Ru(s)": [2.18], "C9–Ru(s)": [2.34], "C11–Ru(s)": [2.15], "C13–Ru(s)": [2.31], "C15–Ru(s)": [2.14], "O19–Ru(s)": [2.02]}, "own_bonds_Å": {"C1–C5": 1.52, "C5–C8": 1.53, "C8–C9": 1.45, "C9–C11": 1.45, "C11–C13": 1.45, "C13–C15": 1.44, "C8–C17": 1.54, "C15–C17": 1.52, "C17–O19": 1.45}, "bader_charge_e": -1.08, "bader_charges_e": {"C1": -0.15, "C5": 0.06, "C8": -0.11, "C9": -0.12, "C11": -0.12, "C13": -0.14, "C15": -0.16, "C17": 0.49, "O19": -0.96}, "work_function_eV": {"clean": 5.2, "with_it": 4.14}, "d_band_centre_of_the_bonded_atoms_when_clean_eV": -1.38, "largest_move_of_a_slab_atom_Å": 0.13, "wavenumbers_cm-1": "997i 89 112 149 189 250 295 307 334 376 386 404 437 452 484 508 551 552 580 710 734 782 802 825 839 864 897 906 934 963 1005 1033 1069 1081 1105 1134 1193 1234 1239 1252 1256 1329 1336 1362 1385 1395 1400 1827 2661 2807 2841 2862 2925 2940 2973 3021 3060", "structure_Å": "C1 0.00 0.00 2.31; H2 -1.04 0.35 2.22; H3 1.24 0.09 1.39; H4 0.52 0.73 2.95; C5 0.09 -1.40 2.90; H6 -0.33 -1.37 3.93; H7 1.16 -1.67 3.01; C8 -0.60 -2.53 2.13; C9 0.12 -3.78 2.15; H10 1.14 -3.77 2.56; C11 -0.52 -5.08 2.05; H12 -0.09 -5.92 2.61; C13 -1.94 -5.09 1.76; H14 -2.49 -6.04 1.92; C15 -2.72 -3.87 1.73; H16 -3.80 -3.99 2.00; C17 -2.14 -2.57 2.25; H18 -2.41 -2.44 3.33; O19 -2.75 -1.45 1.57; Ru(s) 0.21 0.06 0.06; Ru(s) 0.19 -2.65 0.10; Ru(s) 0.25 -5.40 0.06; Ru(s) -2.06 -4.06 -0.30; Ru(s) -2.07 -1.32 -0.32"}}, "run_times": ["a search for a fragment's poses with the learned potential PET-MAD (75 atoms): 694 s on 16 vCPUs (Intel Xeon).", "a search for a step's saddles with the learned potential PET-MAD (75 atoms): 919 s on 16 vCPUs (AMD EPYC).", "rev-vdW-DF2 search for a saddle and its ends in our DFT code, with the learned potential PET-MAD choosing the steps (75 atoms): 640 s on 16 vCPUs (AMD EPYC).", "rev-vdW-DF2 relaxation of a slab in our DFT code (56 atoms): 27 s on 16 vCPUs (AMD EPYC).", "rev-vdW-DF2 single point on a slab in our DFT code, with a search for lower electronic states, 3 runs (56 to 75 atoms): 19 to 397 s each on 16 vCPUs (AMD EPYC).", "r²SCAN+rVV10 single point on a slab in our DFT code, with a search for lower electronic states, 2 runs (56 to 75 atoms): 107 to 237 s each on 16 vCPUs (AMD EPYC).", "optB88-vdW single point on a slab in our DFT code, with a search for lower electronic states, 2 runs (56 to 75 atoms): 65 to 68 s each on 16 vCPUs (AMD EPYC, Intel Xeon).", "RPBE single point on a slab in our DFT code, with a search for lower electronic states, 2 runs (56 to 75 atoms): 29 to 35 s each on 16 vCPUs (AMD EPYC).", "searches for saddles and their ends with a learned potential, and not DFT (75 atoms): 9 s on one shared H100.", "rev-vdW-DF2 force constants of an adsorbate by finite differences in our DFT code, 4 runs (75 atoms): 393 to 1,212 s each on 16 vCPUs (AMD EPYC, Intel Xeon)."]}